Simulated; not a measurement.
{"formula": "LiSrGe2", "space_group": "Pnma", "property": "orbital make-up of the electronic states", "method": {"name": "r²SCAN, with Löwdin's projections of the states", "program": "our DFT code", "known_error": "In our tests on 61 crystals, our DFT code and VASP agreed within 0.05 eV on a centre and 1 point on a share nine times in ten, but another choice of orbitals often changes a share by 10 to 60% of itself, and typically moves a centre by 0.1 eV, or by 0.3 for an early metal's d and 0.7 for a metal's p."}, "notes": ["Our DFT code projects the states on free atoms' orbitals, made orthogonal by Löwdin's method, and our own script averages over energy, so counts and shares are approximate.", "A shell's centre is the mean energy of the middle 80% of its filled states, over all its element's atoms, and its marks are the means around their 10% and 90% points. Its count includes its share of the bonds, so a formally empty shell has one too.", "Energies are from the Fermi level, and states are counted down to −17 eV. A shell may have gaps between its marks, so its centre is a mean and needn't be a level. Weight in a distant band can pull a mark far out, and the centre too.", "Densities of states are of both spins, and are converged to about 5%, except beside narrow peaks and in dips. Those at the Fermi level are averaged over about 0.1 eV, so beside a steep edge they take in its tail.", "The rest of the states lies in shells that aren't named, such as most elements' outer s, or in no orbital, as between the atoms. Most metals' empty p shells aren't projected on, so their neighbours' counts and shares take in part of that weight.", "The empty d shell of Sr is projected on for the shares, and not for the counts.", "The d shell of Sr is wide enough to take in part of the neighbours' states, so its weight at the Fermi level can be too high."], "structure": {"cell": {"a": 7.159, "b": 4.471, "c": 11.57}, "sites": [["Li", "4c", 0.1237, 0.25, 0.0607], ["Sr", "4c", 0.1368, 0.25, 0.356], ["Ge", "4c", 0.0362, 0.25, 0.8386], ["Ge", "4c", 0.1926, 0.25, 0.6453]], "relaxed_in": "r²SCAN", "starting_structure": "a calculated one from the Materials Project"}, "values": {"filled_shells": {"Ge 4s": {"electrons_per_atom": 1.5, "centre_eV": -8.3, "lower_mark_eV": -10.6, "upper_mark_eV": -4.2}, "Ge 4p": {"electrons_per_atom": 3.4, "centre_eV": -2.28, "lower_mark_eV": -6.1, "upper_mark_eV": -0.7}}, "states_at_the_fermi_level_per_eV_per_atom": 0.25, "mean_states_per_eV_per_atom_in_ranges_from_the_fermi_level": {"−1.5 to 0 eV": 0.43, "−0.3 to 0 eV": 0.21, "0 to 0.3 eV": 0.23, "0 to 1.5 eV": 0.21}, "shares_at_the_fermi_level_percent": {"Ge 4p": 65, "Sr 4d": 27, "Ge 4s": 2, "the rest": 6}, "states_at_the_fermi_level_per_eV_per_atom_of_its_element": {"Sr 4d": 0.28, "Ge 4s": 0.008, "Ge 4p": 0.33}}, "ground_state": {"method": "r²SCAN", "program": "our DFT code", "energy_above_hull_meV_per_atom": 0, "magnetic_order": "none"}, "notes_on_the_results": {"notes": ["Within 1.5 eV of the Fermi level the density of states, per eV and atom and averaged over about 0.1 eV, is highest (0.68) at the lower end of that range. Within 1.5 eV of the Fermi level it is lowest (0.16) at +0.80 eV."]}, "run_times": {"this_property": ["Our DFT code, r²SCAN single point with density of states, 2 runs (16 atoms, 120 k-points, 810-point k-mesh for the density of states): 41 s each on 16 vCPUs (AMD EPYC).", "Of these, the runs added for the analysis of the shells (methods run: r²SCAN) used 11 vCPU-minutes.", "Of these, the runs added for the analysis of the Fermi level (methods run: r²SCAN) used 11 vCPU-minutes.", "A calculation may also rest on runs that weren't added for it."]}}